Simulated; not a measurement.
{"formula": "LaMg2Al", "space_group": "F-43m", "property": "orbital make-up of the electronic states", "method": {"name": "r²SCAN, with Löwdin's projections of the states", "program": "our DFT code", "known_error": "In our tests on 61 crystals, our DFT code and VASP agreed within 0.05 eV on a centre and 1 point on a share nine times in ten, but another choice of orbitals often changes a share by 10 to 60% of itself, and typically moves a centre by 0.1 eV, or by 0.3 for an early metal's d and 0.7 for a metal's p."}, "notes": ["Our DFT code projects the states on free atoms' orbitals, made orthogonal by Löwdin's method, and our own script averages over energy, so counts and shares are approximate.", "A shell's centre is the mean energy of the middle 80% of its filled states, over all its element's atoms, and its marks are the means around their 10% and 90% points. Its count includes its share of the bonds, so a formally empty shell has one too.", "Energies are from the Fermi level, and states are counted down to −12 eV, or −17 for La 5d and Al 3p. A shell may have gaps between its marks, so its centre is a mean and needn't be a level. Weight in a distant band can pull a mark far out, and the centre too.", "Densities of states are of both spins, and are converged to about 5%, except beside narrow peaks and in dips. Those at the Fermi level are averaged over about 0.1 eV, so beside a steep edge they take in its tail.", "The rest of the states lies in shells that aren't named, such as most elements' outer s, or in no orbital, as between the atoms. Most metals' empty p shells aren't projected on, so their neighbours' counts and shares take in part of that weight.", "The d shell of La is wide enough to take in part of the neighbours' states, so its weight in the filled states and at the Fermi level can be too high.", "The f shell of La is empty in the free atom, so its count is mixed in from other states, and its weight in the filled states and at the Fermi level depends much on the projection."], "structure": {"cell": {"a": 7.294}, "sites": [["La", "4a", 0, 0, 0], ["Mg", "4b", 0.5, 0.5, 0.5], ["Mg", "4c", 0.25, 0.25, 0.25], ["Al", "4d", 0.75, 0.75, 0.75]], "relaxed_in": "r²SCAN", "starting_structure": "a calculated one from the Alexandria database"}, "values": {"filled_shells": {"La 5d": {"electrons_per_atom": 3.2, "centre_eV": -2.18, "lower_mark_eV": -4.4, "upper_mark_eV": -0.6}, "La 4f": {"electrons_per_atom": 0.1, "centre_eV": -1.11, "lower_mark_eV": -2.6, "upper_mark_eV": -0.2}, "Al 3p": {"electrons_per_atom": 2.6, "centre_eV": -2.19, "lower_mark_eV": -4.1, "upper_mark_eV": -0.8}}, "states_at_the_fermi_level_per_eV_per_atom": 0.27, "mean_states_per_eV_per_atom_in_ranges_from_the_fermi_level": {"−1.5 to 0 eV": 0.34, "−0.3 to 0 eV": 0.18, "0 to 0.3 eV": 0.47, "0 to 1.5 eV": 0.8}, "shares_at_the_fermi_level_percent": {"La 5d": 44, "Al 3p": 12, "La 4f": 10, "the rest": 34}, "states_at_the_fermi_level_per_eV_per_atom_of_its_element": {"La 5d": 0.48, "La 4f": 0.11, "Al 3p": 0.13}}, "ground_state": {"method": "r²SCAN", "program": "our DFT code", "energy_above_hull_meV_per_atom": 75, "magnetic_order": "none"}, "notes_on_the_results": {"notes": ["Within 1.5 eV of the Fermi level the density of states, per eV and atom and averaged over about 0.1 eV, is highest (1.52) at +1.40 eV. Within 1.5 eV of the Fermi level it is lowest (0.17) at −0.20 eV.", "The remaining notes are on the crystal's structure and ground state.", "Another structure of this formula, one from Alexandria in space group Cmcm, lies 32 meV per atom below the crystal."]}, "run_times": {"this_property": ["Our DFT code, r²SCAN single point with density of states (4 atoms, 9×9×9 k-mesh, 16×16×16 k-mesh for the density of states): 25 s on 4 vCPUs (Intel Xeon)."]}}